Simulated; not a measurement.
{"formula": "Ce2NpHfN6", "space_group": "P2_1/c", "property": "orbital make-up of the electronic states", "method": {"name": "r²SCAN, with Löwdin's projections of the states", "program": "our DFT code", "known_error": "In our tests on 61 crystals, our DFT code and VASP agreed within 0.05 eV on a centre and 1 point on a share nine times in ten, but another choice of orbitals often changes a share by 10 to 60% of itself, and typically moves a centre by 0.1 eV, or by 0.3 for an early metal's d and 0.7 for a metal's p."}, "notes": ["Our DFT code projects the states on free atoms' orbitals, made orthogonal by Löwdin's method, and our own script averages over energy, so counts and shares are approximate.", "A shell's centre is the mean energy of the middle 80% of its filled states, over all its element's atoms, and its marks are the means around their 10% and 90% points. Its count includes its share of the bonds, so a formally empty shell has one too.", "What a shell has below the lowest energy that is counted, as in the 2s bands of N, O and F, is left out, so its count can be short.", "Energies are from the valence-band top, and states are counted down to −12 eV. A shell may have gaps between its marks, so its centre is a mean and needn't be a level. Weight in a distant band can pull a mark far out, and the centre too.", "In reality the 5f states of Np are much changed by spin–orbit coupling and by correlation, which are left out, so their figures are only a rough guide.", "The shares of the highest filled and the lowest empty state are means over any states that are degenerate with them. Those within 0.3 eV can differ, since a flatter band nearby can outweigh that state.", "The rest of the states lies in shells that aren't named, such as most elements' outer s, or in no orbital, as between the atoms. Most metals' empty p shells aren't projected on, so their neighbours' counts and shares take in part of that weight.", "The d shells of Ce and Np are wide enough to take in part of the neighbours' states, so their weight in the filled states can be too high.", "These states are calculated without spin–orbit coupling, which would split Ce 4f and Hf 5d.", "The remaining notes are on the crystal's structure and ground state.", "A partly filled 5f shell has several states in r²SCAN, and a calculation can end in one that is up to 0.1 eV per atom above the lowest, with another gap and another ranking of the magnetic orders.", "The ground state's moments on neptunium are the spins alone, without the orbital moments that spin–orbit coupling brings. The real moments on neptunium, and their order, may be quite different, or they may vanish.", "r²SCAN puts the filled 5f levels of neptunium too high and the empty ones too low, so the real gap may be much wider than r²SCAN's.", "With spin–orbit coupling a gap in r²SCAN is usually too narrow, so it needn't be nearer the real one than the gap without.", "r²SCAN can choose the wrong magnetic order, or give one to a crystal that really has none."], "caution": "The crystal's structure or ground state is in some doubt; see the notes after the results.", "values": {"filled_shells": {"Ce 5d": {"electrons_per_atom": 1.7, "centre_eV": -2.74, "lower_mark_eV": -7.3, "upper_mark_eV": -1.0}, "Ce 4f": {"electrons_per_atom": 0.9, "centre_eV": -1.27, "lower_mark_eV": -2.9, "upper_mark_eV": -0.3}, "Np 6d": {"electrons_per_atom": 1.8, "centre_eV": -3.16, "lower_mark_eV": -4.2, "upper_mark_eV": -1.6}, "Np 5f": {"electrons_per_atom": 3.8, "centre_eV": -1.22, "lower_mark_eV": -3.0, "upper_mark_eV": 0.0}, "Hf 5d": {"electrons_per_atom": 2.0, "centre_eV": -3.01, "lower_mark_eV": -7.9, "upper_mark_eV": -1.4}, "N 2p": {"electrons_per_atom": 3.8, "centre_eV": -2.18, "lower_mark_eV": -3.8, "upper_mark_eV": -0.6}}, "shares_within_0.3_eV_of_the_valence_band_top_percent": {"Np 5f": 50, "N 2p": 35, "Ce 4f": 9, "Ce 5d": 2, "Hf 5d": 1, "the rest": 4}, "shares_within_0.3_eV_of_the_conduction_band_bottom_percent": {"Ce 4f": 93, "Np 5f": 4, "Ce 5d": 1, "N 2p": 1, "Hf 5d": 1}, "shares_of_the_highest_filled_state_percent": {"Np 5f": 91, "N 2p": 4, "Ce 4f": 3, "the rest": 1}, "shares_of_the_lowest_empty_state_percent": {"Ce 4f": 87, "Np 5f": 7, "Hf 5d": 3, "Ce 5d": 2, "N 2p": 1}}, "structure": {"cell": {"a": 5.714, "b": 5.821, "c": 10.02, "beta": 124.51}, "sites": [["Ce", "4e", 0.2388, 0.0435, 0.7474], ["Np", "2a", 0, 0, 0], ["Hf", "2d", 0.5, 0, 0.5], ["N", "4e", 0.1308, 0.1974, 0.4362], ["N", "4e", 0.2375, 0.6901, 0.439], ["N", "4e", 0.3718, 0.0435, 0.2505]], "relaxed_in": "r²SCAN", "starting_structure": "a calculated one from the Alexandria database"}, "ground_state": {"method": "r²SCAN", "program": "our DFT code", "energy_above_hull_meV_per_atom": 22, "magnetic_order": "antiferromagnetic"}, "notes_on_the_results": {"notes": ["The remaining notes are on the crystal's structure and ground state.", "The ground state's band edges weren't searched for again with spin–orbit coupling, so its gap with that may be too wide."]}, "run_times": {"this_property": ["Our DFT code, r²SCAN single point with density of states (40 atoms, 45 k-points, 360-point k-mesh for the density of states, spin-polarised): 23 min on 16 vCPUs (Intel Xeon)."]}}